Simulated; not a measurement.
{"formula": "In2VF4", "space_group": "Pbam", "property": "Bader charges", "method": {"name": "r²SCAN+U (U = 1 eV on V), with Bader's analysis of the density", "program": "our DFT code", "known_error": "In our tests on over 100 crystals, our DFT code's and VASP's mean charges of an element differed by 0.01 e in the median, and by about 0.3 e at most, in perchlorates, where our DFT code's match a calculation with all the electrons."}, "notes": ["A Bader charge is not an oxidation state: in a salt it's usually smaller, and in an alloy it also counts how the atoms share the space.", "Our own script averages the atoms' charges, and gives any maximum of the density on a bond between two like atoms of a non-metal or metalloid to those atoms.", "Electrons between the atoms, as in an electride, count as an atom's unless the density has a maximum there.", "The remaining notes are on the crystal's structure and ground state.", "r²SCAN+U can choose the wrong magnetic order, or give one to a crystal that really has none."], "caution": "The crystal's structure or ground state is in some doubt; see the notes after the results.", "values": {"mean_charges_e": {"In": 0.85, "V": 1.62, "F": -0.83}, "mean_basin_volumes_Å3": {"In": 28.1, "V": 10.5, "F": 14.9}}, "structure": {"cell": {"a": 8.475, "b": 9.231, "c": 3.233}, "sites": [["In", "4g", 0.1415, 0.3449, 0], ["V", "2b", 0, 0, 0.5], ["F", "4g", 0.1333, 0.0802, 0], ["F", "4h", 0.1479, 0.8218, 0.5]], "relaxed_in": "r²SCAN+U (U = 1 eV on V)", "starting_structure": "a calculated one from the Alexandria database"}, "ground_state": {"method": "r²SCAN+U", "program": "our DFT code", "energy_above_hull_meV_per_atom": 83, "magnetic_order": "antiferromagnetic"}, "notes_on_the_results": {"notes": ["The remaining notes are on the crystal's structure and ground state.", "The crystal comes out as a metal with its U, which suits insulators: a U favours moments, and an order of charges or orbitals that would open a gap can be missed."]}, "run_times": {"this_property": ["Our DFT code, r²SCAN+U single point with Bader charges (28 atoms, 200 k-points, spin-polarised): 59 s on 16 vCPUs (AMD EPYC)."]}}